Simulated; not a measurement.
{"formula": "Ni5Al", "space_group": "Cmmm", "property": "magnetic moments under pressure", "method": {"name": "r²SCAN, from cells of slightly less and more volume with the shape and atoms relaxed, at 0 K", "program": "dft", "known_error": "In our tests of r²SCAN on three strongly magnetic metals, the net moment's fall with pressure was within 12% of the measured one in two of them, but three times too small in YFe₂, and in 29 crystals whose d ln m/d ln V was 1 or more, another meta-GGA found no magnetic order in half, and typically differed by a factor of two in the rest."}, "notes": ["The remaining notes are on the crystal's structure and ground state.", "r²SCAN can give a metal moments that are too large, or that the real one lacks, and can choose the wrong order."], "caution": "The crystal's structure or ground state is in some doubt; see the notes after the results.", "structure": {"cell": {"a": 3.527, "b": 10.493, "c": 3.506}, "sites": [["Ni", "2a", 0, 0, 0], ["Ni", "4i", 0, 0.3309, 0], ["Ni", "4j", 0, 0.1672, 0.5], ["Al", "2c", 0.5, 0, 0.5]], "relaxed_in": "r²SCAN", "starting_structure": "a calculated one from the Alexandria database"}, "values": {"log_moment_slope_with_log_volume": 1.38, "hydrostatic_bulk_modulus_GPa": 205}, "ground_state": {"method": "r²SCAN", "program": "dft", "energy_above_hull_meV_per_atom": 17, "magnetic_order": "ferromagnetic"}, "notes_on_the_results": {"notes": ["With 2% less and more volume (steps of 0.02 in ln V), and the shape and atoms relaxed, in the same magnetic order, the pressure changes by +4.31 and −3.91 GPa, which is a bulk modulus of 205 GPa. Each 1% of volume changes a by 0.33%, b by 0.32% and c by 0.35%.", "The integral of the spin density's size, which is 0.49 μB per atom, changes by −2.65% when squeezed and by +2.89% when stretched, so d ln m/d ln V is 1.38. The net moment changes by −0.048 and +0.054 μB per formula unit.", "The remaining notes are on the crystal's structure and ground state.", "Learned potentials relaxed some other structures of this formula and put them higher, and DFT didn't calculate them, so one may still be lower."]}, "run_times": {"this_property": ["r²SCAN relaxation in a fixed cell, 6 runs (6 atoms, 1,344 k-points, spin-polarised): from 8 s (1 step) to 26 s (3 steps) on 16 vCPUs, summing to 1.7 min."]}}